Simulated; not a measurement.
{"property": "core-level binding energies and their shifts (XPS)", "surface": "α-cristobalite SiO₂(101) with 4.9 single silanols per nm²", "species": "What this step leaves on the surface.", "step": "First ligand exchange, on α-cristobalite SiO₂(101) with 4.9 single silanols per nm²: Hf(OMe)₄ monomer binds at O–H and loses OMe as MeOH", "equation": "O–H* + Hf(OMe)₄ → O–Hf(OMe)₃* + MeOH", "notation": "A star marks what is bound to the surface. OMe is methoxo. Hf(OMe)₄ arrives as a monomer. Such compounds can form dimers or chains, and the energies leave out what it takes to part those.", "molecules": ["Hf(OMe)₄, tetramethoxohafnium", "MeOH, methanol"], "structure_from": "r²SCAN+rVV10 in our DFT code relaxed it, after a search with a learned potential. In that functional the step's energy is -1.20 eV, where a negative one is downhill. That doesn't show that the step occurs, and the product may have lower forms.", "series": ["Core levels after a step on several surfaces: Hf(OMe)₄ monomer binds at X–H and loses OMe as MeOH, changing the surface", "Core levels after a step on α-cristobalite SiO₂(101) with 4.9 single silanols per nm²: M(OMe)₄ binds at O–H and loses OMe as MeOH, changing the central atom M", "Core levels after a step on α-cristobalite SiO₂(101) with 4.9 single silanols per nm²: HfL₄ binds at O–H and loses L as HL, changing the ligand L", "Core levels after a step on α-cristobalite SiO₂(101) with 4.9 single silanols per nm²: a precursor of Hf binds at O–H and loses OMe as MeOH, changing the rest of the precursor"], "slab": "The slab was cut from the bulk crystal, with two sheets of tetrahedra. Its lowest layers are held at the bulk's places, and their cut bonds are capped with H. Its top was annealed with the learned potential PET-MAD-S 1.6, and r²SCAN+rVV10 then chose among several forms. Here its cell has 67 O, 32 Si, 24 H, Hf and 3 C in all, on 1.63 nm², which makes 0.61 of the added species per nm².", "definition": "A binding energy is the energy that takes one electron out of that atom's core shell, with the other electrons relaxed and the nuclei held, as in the main line of an X-ray photoelectron spectrum (XPS). It counts from the clean face's vacuum level, with the substrate's own lines held where they are on the clean face, as spectra are aligned in practice. A measured spectrum counts from the sample's Fermi level, and so lies several eV lower, so it's the distances between the lines here, the substrate's included, that compare with one. A shift is this line less the other, so that a positive one is a higher binding energy. Its initial-state part is the change in the depth of the shell's Kohn–Sham level without a hole, and its final-state part is the rest, which is negative where the hole is better screened. Satellites, multiplets and vibrations are left out.", "method": "Plane-wave PAW DFT in VASP 6.6.1, in r²SCAN, HSE06 and PBEsol, all on that one structure, with a cutoff of 450 eV, real-space projectors, Gaussian smearing of 0.05 eV, the Γ point, and the Coulomb kernel cut off across the vacuum. The PAW files are O, Si_GW, H, Hf_sv_GW and C. Each energy is the difference of two self-consistent total energies, with and without the hole (ΔSCF). The hole is spherical and has no spin, and the rest of the core is frozen. The runs have no spin. The electron leaves the slab. Our own classical correction turns the thin slab, with a hole in every cell, into a thick solid with one hole. It treats the hole as a charge in a layered dielectric (after Komsa and Pasquarello, Phys. Rev. Lett. 110, 095505, 2013), whose permittivity is the slab's own answer to a field in r²SCAN. With a hole the bands' fillings are held, with few or no empty bands, so VASP's warnings of too few bands and of their order are expected. The energy is minimised until a step gains under 3 meV, or for at most 16 steps (twice, if those still gain over 30), in PBEsol from the ground state's orbitals, and then in each other functional from the last one's. That aims at the state which grows out of the ground state, though where the hole pulls an empty level down, electrons can drift into it. Charges are Bader's, from critic2, and count the hole's own. They're only a rough guide to a shift, since a hole makes its atom's basin swell, and the border between two atoms of one element moves easily. So a species' gain of Bader electrons overstates what the hole draws from the slab, most of all where its atom is bonded to the surface. A bond here is a distance within about 0.4 Å of the sum of two covalent radii.", "scale": "The calculation gives only differences, so each functional is made to match one measured line of each element, which no shift depends on: Hf 4f7/2 at 14.2 eV from the Fermi level in hafnium (as given by the X-Ray Data Booklet), with HSE06 made to match r²SCAN on HfCl4 gas instead; O 1s at 539.9 eV in H2O gas (as given by Ozaki et al., 2016); C 1s at 290.84 eV in CH4 gas (as given by Wang and Chong, 2025); Si 2p3/2 at 107.1 eV in SiH4 gas (our estimate from the 107.3 eV that Ozaki et al., 2016 give for Si 2p, which we take for the doublet's centre). ", "known_errors": "Our lab check was on OH, water and small molecules on oxides, half of them on TiO₂. r²SCAN missed 14 measured shifts between two lines of one element in one sample by 0.30 eV on average, or 11% of their mean size (HSE06 by 0.31 eV and PBEsol by 0.29 eV), and by 1.1 at most, and had the right sign in 14 of the 14 of 0.2 eV or more. It missed 4 distances between lines of unlike elements by 0.34 eV on average, or 0.16% (HSE06 by 0.26 eV and PBEsol by 0.53 eV), and by 0.5 at most. That met our own marks. It had no case like this one, with such a species on this sort of substrate, so these values' errors may be larger. A transition metal's own line in a compound is less sure: r²SCAN missed 6 measured shifts of Ti, Cr, Fe and Co between gases by 0.45 eV on average, or 18% (HSE06 by 0.30 eV). The scale of Hf is set in a metallic crystal, and carries over to other materials less well. On such scales r²SCAN's binding energies of gases were off from measurements by -0.1 to +0.1 eV for Sn, -1.2 to -0.3 eV for Ti, -1.1 to -0.3 eV for Cr, +0.3 to +0.4 eV for Fe and +0.2 to +0.9 eV for Co (at most 0.3%), and no other element was tested. A distance between such a line and another element's has that error too, and shifts between like compounds should be surer. On the molecules by which we chose the PAW files, r²SCAN's shifts differed on average from those of all-electron PySCF, whose whole core relaxes, by 0.04 eV for Hf (2%; 3 molecules; 0.25 eV in the final-state part alone), 0.03 eV for O (2%; 8 molecules; 0.05 eV in the final-state part alone), 0.05 eV for C (1%; 10 molecules; 0.03 eV in the final-state part alone) and 0.18 eV for Si (7%; 6 molecules; 0.11 eV in the final-state part alone). In tests on a few insulators and semiconductors, a line moved by 0.03 eV on average and 0.16 at most with the holes twice as far apart, at the same coverage (21 holes, in PBEsol); by 0.03 eV on average and 0.10 at most with a thicker slab (9 holes, in PBEsol); by 0.01 eV on average and 0.08 at most with a finer k-mesh (15 holes, in PBEsol); by 0.03 eV on average and 0.13 at most with a cutoff of 600 eV and exact projectors (9 holes, in r²SCAN). Between our thin slabs of one compound, the distance of the substrate's own lines from each other varies by up to about 0.4 eV (0.7 in SrTiO₃). No shift of a surface species from a free molecule was checked against measurements, and such a one also has the error of the face's vacuum level. The lines are for this coverage, and include the field of the species in the other cells. In three PBEsol tests outside metals, a quarter of the coverage moved a line by 0.14 to 0.37 eV, or 14 to 27% of the species' change to the vacuum level. A line also depends on its structure: bonds 0.02 Å shorter moved one molecule's Hf 4f by 0.22 eV.", "substrate": {"about": "Its own lines are of a hole on one atom near the clean slab's middle, which is only 4 Å under its outermost atoms, moved by their initial-state shifts to the mean of that element's atoms there.", "binding_energy_eV": {"Si 2p3/2": {"r²SCAN": 108.64, "HSE06": 108.69, "PBEsol": 108.4}, "O 1s": {"r²SCAN": 537.97, "HSE06": 537.95, "PBEsol": 537.94}}, "electronic_permittivity_in_the_slab's_middle_in_r²SCAN": 2.2, "change_of_the_vacuum_level_from_the_clean_face's_in_r²SCAN_eV": -0.57}, "lines": [{"line": "Hf 4f7/2", "atom": "Hf1", "which_is": "Hf in C3H9HfO3, bonded to 3 O, and to 2 O of the surface", "atoms_like_it_with_itself": 1, "bond_lengths_ang": {"O": [1.89, 1.98, 2.03], "surface O": [1.95, 2.35]}, "height_over_the_clean_face's_outermost_heavy_atom_ang": 1.2, "binding_energy_eV": {"r²SCAN": 22.24, "HSE06": 22.27, "PBEsol": 21.89}, "shifts": [{"from": "free Hf(OMe)4's Hf bonded to 4 O", "eV": {"r²SCAN": 0.71, "HSE06": 0.72, "PBEsol": 0.69}, "initial-state_part_in_r²SCAN_eV": 1.38, "final-state_part_in_r²SCAN_eV": -0.67}], "in_r²SCAN": {"bader_charge_without_and_with_the_hole_e": [2.6, 2.74], "species'_gain_of_bader_electrons_with_the_hole": 0.28, "correction_for_the_hole's_images_already_included_eV": 2.22}}, {"line": "O 1s", "atom": "O2", "which_is": "O in C3H9HfO3, bonded to C and Hf", "atoms_like_it_with_itself": 3, "bond_lengths_ang": {"C": [1.42], "Hf": [2.03]}, "hydrogen_bonds": ["accepted from O, 1.80 Å from the H"], "height_over_the_clean_face's_outermost_heavy_atom_ang": 1.4, "binding_energy_eV": {"r²SCAN": 537.2, "HSE06": 537.19, "PBEsol": 537.33}, "shifts": [{"from": "the substrate's own line", "eV": {"r²SCAN": -0.78, "HSE06": -0.76, "PBEsol": -0.61}, "initial-state_part_in_r²SCAN_eV": -0.35, "final-state_part_in_r²SCAN_eV": -0.43}, {"from": "free Hf(OMe)4's O bonded to C and Hf", "eV": {"r²SCAN": 0.31, "HSE06": 0.31, "PBEsol": 0.32}, "initial-state_part_in_r²SCAN_eV": 0.98, "final-state_part_in_r²SCAN_eV": -0.67}], "in_r²SCAN": {"bader_charge_without_and_with_the_hole_e": [-1.24, -0.71], "species'_gain_of_bader_electrons_with_the_hole": 0.15, "range_of_the_like_atoms'_initial-state_shifts_from_this_one_eV": [-0.03, 0.03], "correction_for_the_hole's_images_already_included_eV": 2.24}}, {"line": "C 1s", "atom": "C3", "which_is": "C in C3H9HfO3, bonded to 3 H and O", "atoms_like_it_with_itself": 3, "bond_lengths_ang": {"H": [1.09, 1.09, 1.09], "O": [1.42]}, "height_over_the_clean_face's_outermost_heavy_atom_ang": 2.5, "binding_energy_eV": {"r²SCAN": 292.01, "HSE06": 292.04, "PBEsol": 291.96}, "shifts": [{"from": "free Hf(OMe)4's C bonded to 3 H and O", "eV": {"r²SCAN": 0.04, "HSE06": 0.03, "PBEsol": 0.02}, "initial-state_part_in_r²SCAN_eV": 0.67, "final-state_part_in_r²SCAN_eV": -0.63}], "in_r²SCAN": {"bader_charge_without_and_with_the_hole_e": [0.54, -0.59], "species'_gain_of_bader_electrons_with_the_hole": 0.1, "range_of_the_like_atoms'_initial-state_shifts_from_this_one_eV": [-0.03, 0.13], "correction_for_the_hole's_images_already_included_eV": 2.31}}, {"line": "O 1s", "atom": "O4", "which_is": "surface O bonded to H and Si, and to Hf of the species", "atoms_like_it_with_itself": 1, "bond_lengths_ang": {"H": [0.97], "Si": [1.66], "species Hf": [2.35]}, "height_over_the_clean_face's_outermost_heavy_atom_ang": 0.0, "binding_energy_eV": {"r²SCAN": 539.51, "HSE06": 539.52, "PBEsol": 539.41}, "shifts": [{"from": "the substrate's own line", "eV": {"r²SCAN": 1.53, "HSE06": 1.57, "PBEsol": 1.47}, "initial-state_part_in_r²SCAN_eV": 1.31, "final-state_part_in_r²SCAN_eV": 0.22}], "in_r²SCAN": {"bader_charge_without_and_with_the_hole_e": [-1.45, -0.87], "correction_for_the_hole's_images_already_included_eV": 2.09}}, {"line": "O 1s", "atom": "O5", "which_is": "surface O bonded to Si, and to Hf of the species", "atoms_like_it_with_itself": 1, "bond_lengths_ang": {"Si": [1.6], "species Hf": [1.95]}, "height_over_the_clean_face's_outermost_heavy_atom_ang": -0.3, "binding_energy_eV": {"r²SCAN": 536.93, "HSE06": 536.93, "PBEsol": 536.96}, "shifts": [{"from": "the substrate's own line", "eV": {"r²SCAN": -1.04, "HSE06": -1.02, "PBEsol": -0.99}, "initial-state_part_in_r²SCAN_eV": -0.48, "final-state_part_in_r²SCAN_eV": -0.56}], "in_r²SCAN": {"bader_charge_without_and_with_the_hole_e": [-1.46, -0.83], "correction_for_the_hole's_images_already_included_eV": 2.08}}], "agreement_of_the_functionals": {"shifts_whose_sign_they_agree_on": 5, "shifts_whose_sign_they_disagree_on": 0, "other_shifts_within_0.1_eV_of_zero_in_one_or_more": 1, "their_mean_span": "0.06 eV, or 9% of the shifts' mean size"}, "clean_face's_top_atoms'_binding_energies_in_r²SCAN_eV": ["O bonded to H and Si, 0.3 Å deep: 538.52", "O bonded to 2 Si, 1.3 Å deep: 538.13", "O bonded to 2 Si, 1.9 Å deep: 538.04", "O bonded to 2 Si, 2.9 Å deep: 537.98"], "structure": {"about": "In Å, with z along the outward normal. The atoms with lines are numbered, and the rest of the species and the slab's nearest atoms follow.", "cell_ang": [[12.857, 0.0, 0.0], [-2.052, 12.692, 0.0], [0.0, 0.0, 23.0]], "atoms": ["Hf1 0.00 0.00 0.00", "O2 1.11 -1.68 0.26", "C3 0.91 -2.65 1.28", "O4 2.04 0.21 -1.15", "O5 -1.20 -0.23 -1.52", "C 1.30 2.94 0.22", "O 0.29 1.95 0.13", "H 1.11 3.58 1.08", "H 2.29 2.48 0.34", "H 1.31 3.55 -0.68", "C -1.99 -0.38 2.59", "O -1.12 -0.28 1.50", "H -1.61 -1.09 3.32", "H -2.98 -0.72 2.25", "H -2.11 0.59 3.08", "H 1.57 -3.50 1.10", "H 1.14 -2.24 2.26", "H -0.12 -3.01 1.29", "H 2.55 -0.57 -0.89", "Si -1.46 -0.83 -2.98", "Si 2.36 0.89 -2.63", "H -1.04 2.84 -0.63", "H 1.82 -2.76 -0.99", "O 1.02 1.71 -2.96", "O -0.62 -2.20 -3.13", "O -0.94 0.26 -4.08", "O 2.58 -0.29 -3.70", "O 3.63 1.87 -2.50", "O 2.42 -3.39 -1.45", "O -3.00 -1.21 -3.29", "O -0.12 5.02 -2.49", "O -1.72 3.37 -1.10", "O 2.38 5.16 -3.23", "Si -1.40 4.02 -2.54", "Si -0.18 1.69 -4.06", "Si 0.92 5.80 -3.45"]}, "run_times": ["the ground state of a slab in VASP, in PBEsol and then r²SCAN and then HSE06, with its answer to a field (127 atoms): 1,299 s on 16 vCPUs (Intel Xeon).", "a core hole of a slab in VASP, in PBEsol and then r²SCAN and then HSE06, 5 runs (127 atoms): 870 to 1,395 s each on 16 vCPUs (AMD EPYC)."]}